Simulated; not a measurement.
{"material": "amorphous Y₀.₈Ta₀.₂O₁.₇ on Si₃Ge", "family": "amorphous insulators on silicon, germanium and other cubic channels", "design": {"channel": "Si3Ge", "host": "Y", "guest": "Ta", "share": 0.2, "nitrogen": 0}, "what": "one periodic stack of amorphous Y₀.₈Ta₀.₂O₁.₇ and Si₃Ge(001), with two interfaces", "formula": "Ta8Y32Ge24O84Si64", "method": "A stack is periodic, with two abrupt interfaces on Si₃Ge(001), and has no native oxide, interlayer, hydrogen or fixed charge. The insulator has just enough extra anions to take the electrons of the faces' cut bonds. The channel is an unstrained, ordered cell of eight atoms, and not a random alloy. The insulator was melted and quenched between the faces by the learned potential PET-MAD, with every mass set to 25 u, under restraints that keep the channel whole, its back bonds free of anions, the anions apart and the film unpolarised. Then r²SCAN relaxed it for up to about eight steps at one k-point, with the channel's inner planes held, and lined up the two sides by the potentials at their atoms. The insulator's edges are medians over 6 cells of the glass alone, which PET-MAD quenched and r²SCAN relaxed. They are from PBE0 with 1/ε∞ of exact exchange, in one snapshot of PET-MAD's zero-point and 300 K vibrations. The channel's edges are HSE06's at r²SCAN's lattice, with the valence edge raised as spin–orbit coupling raises r²SCAN's. The code is our DFT code, but for the channel's lattice and spin–orbit shift and the glass's ε∞, which are VASP's.", "check_against_measurements": {"summary": "This method failed its check, against internal photoemission from one group on 12 channels and photoemission from seven groups on silicon. Between channels, a change in the insulator's conduction edge over the channel's valence edge was 0.68 eV off (root mean square), where 0.5 was allowed and predicting no change gives 0.70. A change of insulator was 0.69 eV off for electrons, against 0.64, and 0.87 for holes, against 0.92. Without silica, both were about twice as far off as predicting no change. Against internal photoemission, the conduction edges of insulators other than silica lay 0.5 eV too low on silicon, on average, and 0.5 eV too high on germanium. Barriers for holes were 0.7 eV too high on average, and Al₂O₃'s and HfO₂'s on silicon 0.9 to 2.3 eV too high. Nine of the alloy channels weren't compared, SiGe among them. The channel's gap, which the barrier for electrons subtracts, is unchecked, as are the density, the permittivity and the bonds.", "properties": {}}, "caveats": ["The potential feels no long-range field, and it sets where the ions near the interface end up, and so the interface's dipole. Melting eight pairs again in r²SCAN moved their mean barriers by up to 0.7 eV, and the standard errors leave that out.", "A stack has a gap if r²SCAN gives it over 0.3 eV at its one k-point. The others are averaged in, and the mean is unsound if they are the majority.", "By our own rule, a cell is partly crystallised if its cations' strongest Bragg peak is over half a perfect crystal's. Glassy ones have 0.15 to 0.4 of it, and some lie between.", "The hybrid's gaps of these glasses can miss those of real films by about 2 eV either way. Silica's is 9.9 eV against a measured 8.9 (Afanas'ev and Stesmans, 2000)."], "against_photoemission": "This very pair wasn't compared. In the check's Y₂O₃ on Si, the insulator's conduction edge over the channel's valence edge is 0.13 eV below the median of 2 series of measurements (whose values span 0.4 eV), and the barrier for holes is 0.14 eV below the median of 2 series of measurements (whose values span 0.8 eV). This design may miss by another amount.", "this_stack": {"electron_barrier_ev": 2.347, "hole_barrier_ev": 2.576, "r2scan_gap_at_one_k_point_ev": 1.206}, "mean_of_all_stacks": {"electron_barrier_ev": 1.748, "hole_barrier_ev": 3.175, "percent_with_a_gap": 100.0}, "partly_crystallised": false, "strongest_bragg_peak_of_the_cations": 0.261, "mean_atom_of_the_channel_faces": {"bonds_to_insulator_anions": 2.0, "bonds_to_insulator_cations": 0.0, "bonds_along_the_face": 0.0, "share_with_under_four_bonds": 0.0}, "largest_force_left_ev_angstrom": 0.281, "quench_ps": 13.8, "structure_from_learned_potential": {"lattice_angstrom": [[10.99, 0.0, 0.0], [0.0, 10.99, 0.0], [0.0, 0.0, 30.419]], "sites_fractional": [["Si", 0.0237, 0.0245, 0.4535], ["Si", 0.2249, 0.2287, 0.4464], ["Si", 0.9729, 0.4717, 0.4557], ["Si", 0.2679, 0.7616, 0.4566], ["Si", 0.4478, 0.9934, 0.4581], ["Si", 0.7621, 0.2732, 0.4506], ["Si", 0.5178, 0.5314, 0.4548], ["Si", 0.7241, 0.736, 0.4514], ["Ge", 0.1127, 0.3739, 0.4063], ["Si", 0.3683, 0.1248, 0.4042], ["Ge", 0.122, 0.8689, 0.4111], ["Si", 0.3778, 0.6325, 0.4084], ["Ge", 0.6192, 0.3826, 0.4081], ["Si", 0.8793, 0.1316, 0.4082], ["Ge", 0.6105, 0.8847, 0.4118], ["Si", 0.8734, 0.6245, 0.4108], ["Si", 0.9966, 0.2482, 0.3596], ["Ge", 0.2449, 0.9941, 0.3608], ["Si", 0.9971, 0.7475, 0.3638], ["Ge", 0.2512, 0.5021, 0.3631], ["Si", 0.499, 0.2506, 0.3621], ["Ge", 0.7493, 0.002, 0.3638], ["Si", 0.4992, 0.7539, 0.3619], ["Ge", 0.7516, 0.5031, 0.3615], ["Si", 0.1236, 0.1264, 0.3161], ["Si", 0.3764, 0.3736, 0.3161], ["Si", 0.1236, 0.6264, 0.3161], ["Si", 0.3764, 0.8736, 0.3161], ["Si", 0.6236, 0.1264, 0.3161], ["Si", 0.8764, 0.3736, 0.3161], ["Si", 0.6236, 0.6264, 0.3161], ["Si", 0.8764, 0.8736, 0.3161], ["Si", 0.9986, 0.0014, 0.272], ["Si", 0.2514, 0.2486, 0.272], ["Si", 0.9986, 0.5014, 0.272], ["Si", 0.2514, 0.7486, 0.272], ["Si", 0.4986, 0.0014, 0.272], ["Si", 0.7514, 0.2486, 0.272], ["Si", 0.4986, 0.5014, 0.272], ["Si", 0.7514, 0.7486, 0.272], ["Ge", 0.1236, 0.3736, 0.2268], ["Si", 0.3764, 0.1264, 0.2268], ["Ge", 0.1236, 0.8736, 0.2268], ["Si", 0.3764, 0.6264, 0.2268], ["Ge", 0.6236, 0.3736, 0.2268], ["Si", 0.8764, 0.1264, 0.2268], ["Ge", 0.6236, 0.8736, 0.2268], ["Si", 0.8764, 0.6264, 0.2268], ["Si", 0.9986, 0.2486, 0.1806], ["Ge", 0.2514, 0.0014, 0.1806], ["Si", 0.9986, 0.7486, 0.1806], ["Ge", 0.2514, 0.5014, 0.1806], ["Si", 0.4986, 0.2486, 0.1806], ["Ge", 0.7514, 0.0014, 0.1806], ["Si", 0.4986, 0.7486, 0.1806], ["Ge", 0.7514, 0.5014, 0.1806], ["Si", 0.1236, 0.1264, 0.1355], ["Si", 0.3764, 0.3736, 0.1355], ["Si", 0.1236, 0.6264, 0.1355], ["Si", 0.3764, 0.8736, 0.1355], ["Si", 0.6236, 0.1264, 0.1355], ["Si", 0.8764, 0.3736, 0.1355], ["Si", 0.6236, 0.6264, 0.1355], ["Si", 0.8764, 0.8736, 0.1355], ["Si", 0.0088, 0.9917, 0.0901], ["Si", 0.2482, 0.2522, 0.0893], ["Si", 0.0015, 0.4943, 0.0891], ["Si", 0.2571, 0.7502, 0.0909], ["Si", 0.5002, 0.995, 0.0895], ["Si", 0.758, 0.2447, 0.0905], ["Si", 0.5039, 0.4965, 0.091], ["Si", 0.7553, 0.7471, 0.0898], ["Ge", 0.1151, 0.3631, 0.0384], ["Si", 0.3818, 0.1318, 0.0464], ["Ge", 0.1437, 0.8757, 0.0411], ["Si", 0.3819, 0.6243, 0.0475], ["Ge", 0.6333, 0.3715, 0.0451], ["Si", 0.8836, 0.1139, 0.0467], ["Ge", 0.6219, 0.859, 0.0424], ["Si", 0.8881, 0.628, 0.044], ["Si", 0.0012, 0.2101, 0.9929], ["Ge", 0.2532, 0.0402, 0.9901], ["Si", 0.0403, 0.724, 0.0005], ["Ge", 0.2462, 0.5152, 0.9996], ["Si", 0.5267, 0.2279, 0.0019], ["Ge", 0.7375, 0.0102, 0.9999], ["Si", 0.5169, 0.7118, 0.9961], ["Ge", 0.7446, 0.5141, 0.9959], ["O", 0.5504, 0.6414, 0.6789], ["O", 0.8162, 0.1443, 0.6578], ["Y", 0.0602, 0.3297, 0.7881], ["O", 0.9256, 0.6011, 0.7854], ["O", 0.9622, 0.9847, 0.4985], ["Y", 0.2028, 0.1592, 0.5534], ["Y", 0.9567, 0.0196, 0.8107], ["O", 0.3792, 0.12, 0.8391], ["O", 0.3289, 0.1167, 0.6135], ["O", 0.4487, 0.3655, 0.6953], ["Y", 0.2014, 0.7792, 0.706], ["O", 0.9733, 0.6903, 0.5758], ["O", 0.9743, 0.6102, 0.8748], ["O", 0.9158, 0.2283, 0.9506], ["Y", 0.2508, 0.4882, 0.5256], ["Y", 0.1903, 0.5474, 0.8923], ["Ta", 0.5454, 0.2455, 0.727], ["Y", 0.6614, 0.0856, 0.6165], ["O", 0.7782, 0.4683, 0.94], ["O", 0.686, 0.2043, 0.4893], ["O", 0.8235, 0.1353, 0.5716], ["O", 0.9058, 0.3115, 0.8591], ["O", 0.9324, 0.5498, 0.6574], ["O", 0.5185, 0.8526, 0.8378], ["O", 0.0457, 0.4166, 0.9164], ["O", 0.9649, 0.302, 0.6698], ["Y", 0.4064, 0.6942, 0.8183], ["O", 0.1224, 0.1366, 0.9722], ["Y", 0.8961, 0.5161, 0.5632], ["O", 0.4546, 0.4707, 0.4979], ["O", 0.2252, 0.5799, 0.5862], ["O", 0.4617, 0.1024, 0.7502], ["Y", 0.903, 0.7428, 0.6439], ["O", 0.0906, 0.4635, 0.7251], ["Y", 0.7726, 0.1465, 0.8941], ["O", 0.5401, 0.2144, 0.5838], ["O", 0.2575, 0.332, 0.6537], ["O", 0.7625, 0.9776, 0.9429], ["O", 0.7382, 0.6254, 0.5955], ["O", 0.6335, 0.1331, 0.9882], ["O", 0.4694, 0.2807, 0.9569], ["Y", 0.1681, 0.0131, 0.6409], ["O", 0.5722, 0.0761, 0.8983], ["Y", 0.4369, 0.9808, 0.6873], ["Ta", 0.9417, 0.5577, 0.7258], ["Y", 0.5024, 0.4615, 0.9192], ["O", 0.9534, 0.1488, 0.7493], ["O", 0.6003, 0.6321, 0.7802], ["O", 0.7442, 0.8087, 0.68], ["O", 0.6978, 0.1462, 0.7404], ["O", 0.0116, 0.7137, 0.715], ["Y", 0.0783, 0.2187, 0.8954], ["O", 0.0589, 0.1418, 0.6014], ["O", 0.3192, 0.837, 0.6433], ["Y", 0.4237, 0.9405, 0.5767], ["Y", 0.4009, 0.6449, 0.629], ["O", 0.9749, 0.7992, 0.9635], ["O", 0.0721, 0.8428, 0.6386], ["O", 0.5154, 0.3044, 0.8757], ["O", 0.4675, 0.7777, 0.9531], ["Y", 0.6434, 0.744, 0.5513], ["O", 0.3348, 0.0495, 0.9389], ["O", 0.9355, 0.8318, 0.8347], ["O", 0.7333, 0.7719, 0.8904], ["O", 0.0259, 0.3725, 0.5834], ["Y", 0.6958, 0.4583, 0.7799], ["Y", 0.9022, 0.8653, 0.9056], ["Ta", 0.4204, 0.1643, 0.8981], ["Y", 0.1173, 0.4623, 0.6421], ["O", 0.4941, 0.4478, 0.6174], ["O", 0.8583, 0.3783, 0.4705], ["O", 0.33, 0.3229, 0.5683], ["O", 0.3238, 0.5029, 0.9485], ["O", 0.5186, 0.1699, 0.6667], ["O", 0.2548, 0.2883, 0.7651], ["O", 0.6236, 0.6317, 0.4731], ["Y", 0.254, 0.0779, 0.7795], ["O", 0.6895, 0.3441, 0.7034], ["O", 0.3639, 0.8732, 0.4685], ["O", 0.7321, 0.8348, 0.7701], ["O", 0.2261, 0.6921, 0.5008], ["O", 0.2768, 0.2751, 0.8932], ["O", 0.9542, 0.0533, 0.8847], ["Y", 0.7753, 0.0256, 0.5146], ["O", 0.5255, 0.3486, 0.7778], ["O", 0.1329, 0.1236, 0.4686], ["O", 0.5443, 0.9406, 0.6323], ["O", 0.7618, 0.5801, 0.7182], ["Ta", 0.8435, 0.2313, 0.7142], ["O", 0.8775, 0.3797, 0.7514], ["Y", 0.5777, 0.8787, 0.9059], ["O", 0.5125, 0.8506, 0.7341], ["Ta", 0.645, 0.7402, 0.7234], ["O", 0.4508, 0.0674, 0.5049], ["O", 0.106, 0.1592, 0.8228], ["O", 0.0397, 0.5023, 0.5017], ["Ta", 0.8926, 0.4663, 0.8903], ["O", 0.4106, 0.5281, 0.8602], ["O", 0.1725, 0.445, 0.8296], ["Y", 0.6091, 0.9847, 0.7915], ["Y", 0.3551, 0.3459, 0.8283], ["O", 0.7572, 0.058, 0.8308], ["O", 0.279, 0.2873, 0.4913], ["O", 0.793, 0.3716, 0.6022], ["Y", 0.7754, 0.7074, 0.8259], ["O", 0.2507, 0.5966, 0.6745], ["O", 0.2317, 0.7128, 0.8552], ["O", 0.4553, 0.744, 0.5673], ["O", 0.6036, 0.5959, 0.9778], ["Ta", 0.914, 0.2446, 0.6111], ["Y", 0.6765, 0.4941, 0.6506], ["Y", 0.0894, 0.7271, 0.8083], ["O", 0.135, 0.6261, 0.978], ["Ta", 0.4121, 0.293, 0.6294], ["O", 0.2189, 0.958, 0.5632], ["Y", 0.295, 0.4686, 0.7276], ["Y", 0.1503, 0.7674, 0.5717], ["O", 0.2773, 0.6612, 0.762], ["Y", 0.4892, 0.2684, 0.521], ["O", 0.1334, 0.9103, 0.7831], ["O", 0.6438, 0.9436, 0.5565], ["O", 0.7563, 0.505, 0.8472], ["O", 0.2433, 0.9945, 0.7076], ["O", 0.7666, 0.8059, 0.4954]]}, "structure_after_r2scan": {"lattice_angstrom": [[10.99, 0.0, 0.0], [0.0, 10.99, 0.0], [0.0, 0.0, 30.419]], "sites_fractional": [["Si", 0.0201, 0.0281, 0.4544], ["Si", 0.224, 0.2275, 0.4471], ["Si", 0.9743, 0.4726, 0.4546], ["Si", 0.2685, 0.7645, 0.4565], ["Si", 0.452, 0.9911, 0.4563], ["Si", 0.7627, 0.2773, 0.4513], ["Si", 0.5181, 0.5313, 0.4543], ["Si", 0.7254, 0.7356, 0.4513], ["Ge", 0.1137, 0.3731, 0.4064], ["Si", 0.3677, 0.1248, 0.4045], ["Ge", 0.1196, 0.8717, 0.4124], ["Si", 0.3772, 0.6333, 0.4087], ["Ge", 0.6189, 0.3822, 0.4081], ["Si", 0.8788, 0.1349, 0.4085], ["Ge", 0.6122, 0.8833, 0.4115], ["Si", 0.8744, 0.6255, 0.4107], ["Si", 0.997, 0.2486, 0.3593], ["Ge", 0.2443, 0.9939, 0.3609], ["Si", 0.9979, 0.7485, 0.3635], ["Ge", 0.2518, 0.5023, 0.3629], ["Si", 0.4984, 0.25, 0.3619], ["Ge", 0.7503, 0.003, 0.3637], ["Si", 0.4988, 0.7532, 0.3616], ["Ge", 0.7522, 0.5033, 0.3614], ["Si", 0.1236, 0.1264, 0.3161], ["Si", 0.3764, 0.3736, 0.3161], ["Si", 0.1236, 0.6264, 0.3161], ["Si", 0.3764, 0.8736, 0.3161], ["Si", 0.6236, 0.1264, 0.3161], ["Si", 0.8764, 0.3736, 0.3161], ["Si", 0.6236, 0.6264, 0.3161], ["Si", 0.8764, 0.8736, 0.3161], ["Si", 0.9986, 0.0014, 0.272], ["Si", 0.2514, 0.2486, 0.272], ["Si", 0.9986, 0.5014, 0.272], ["Si", 0.2514, 0.7486, 0.272], ["Si", 0.4986, 0.0014, 0.272], ["Si", 0.7514, 0.2486, 0.272], ["Si", 0.4986, 0.5014, 0.272], ["Si", 0.7514, 0.7486, 0.272], ["Ge", 0.1236, 0.3736, 0.2268], ["Si", 0.3764, 0.1264, 0.2268], ["Ge", 0.1236, 0.8736, 0.2268], ["Si", 0.3764, 0.6264, 0.2268], ["Ge", 0.6236, 0.3736, 0.2268], ["Si", 0.8764, 0.1264, 0.2268], ["Ge", 0.6236, 0.8736, 0.2268], ["Si", 0.8764, 0.6264, 0.2268], ["Si", 0.9986, 0.2486, 0.1806], ["Ge", 0.2514, 0.0014, 0.1806], ["Si", 0.9986, 0.7486, 0.1806], ["Ge", 0.2514, 0.5014, 0.1806], ["Si", 0.4986, 0.2486, 0.1806], ["Ge", 0.7514, 0.0014, 0.1806], ["Si", 0.4986, 0.7486, 0.1806], ["Ge", 0.7514, 0.5014, 0.1806], ["Si", 0.1236, 0.1264, 0.1355], ["Si", 0.3764, 0.3736, 0.1355], ["Si", 0.1236, 0.6264, 0.1355], ["Si", 0.3764, 0.8736, 0.1355], ["Si", 0.6236, 0.1264, 0.1355], ["Si", 0.8764, 0.3736, 0.1355], ["Si", 0.6236, 0.6264, 0.1355], ["Si", 0.8764, 0.8736, 0.1355], ["Si", 0.0077, 0.9925, 0.0905], ["Si", 0.2463, 0.2535, 0.0899], ["Si", 0.9998, 0.4951, 0.0896], ["Si", 0.2548, 0.7527, 0.0913], ["Si", 0.4992, 0.9951, 0.09], ["Si", 0.7555, 0.2462, 0.091], ["Si", 0.5025, 0.4981, 0.0914], ["Si", 0.7537, 0.7481, 0.0905], ["Ge", 0.1123, 0.3643, 0.039], ["Si", 0.3793, 0.1322, 0.0481], ["Ge", 0.1406, 0.8775, 0.0411], ["Si", 0.379, 0.6264, 0.0485], ["Ge", 0.6307, 0.3733, 0.0456], ["Si", 0.8798, 0.114, 0.048], ["Ge", 0.6203, 0.8601, 0.0431], ["Si", 0.8836, 0.6279, 0.0454], ["Si", 0.9978, 0.2105, 0.9954], ["Ge", 0.2493, 0.0436, 0.9926], ["Si", 0.0325, 0.7262, 0.0023], ["Ge", 0.2397, 0.5193, 0.0023], ["Si", 0.5224, 0.2288, 0.0037], ["Ge", 0.7339, 0.0115, 0.0013], ["Si", 0.5134, 0.7147, 0.9976], ["Ge", 0.7398, 0.5173, 0.9976], ["O", 0.5498, 0.6362, 0.679], ["O", 0.8068, 0.1459, 0.6604], ["Y", 0.0535, 0.3322, 0.7876], ["O", 0.9336, 0.6201, 0.7845], ["O", 0.9567, 0.987, 0.499], ["Y", 0.1952, 0.1683, 0.5571], ["Y", 0.9497, 0.0234, 0.8125], ["O", 0.3679, 0.1235, 0.8405], ["O", 0.3178, 0.122, 0.6182], ["O", 0.436, 0.3599, 0.6955], ["Y", 0.204, 0.775, 0.7093], ["O", 0.0133, 0.6314, 0.5894], ["O", 0.9692, 0.6153, 0.8773], ["O", 0.9122, 0.2292, 0.9533], ["Y", 0.2553, 0.4893, 0.5243], ["Y", 0.1852, 0.5459, 0.8938], ["Ta", 0.5381, 0.2466, 0.7277], ["Y", 0.6567, 0.082, 0.6181], ["O", 0.7745, 0.4729, 0.9417], ["O", 0.6891, 0.211, 0.4912], ["O", 0.8184, 0.1315, 0.5741], ["O", 0.8935, 0.3103, 0.863], ["O", 0.8999, 0.5411, 0.6618], ["O", 0.5082, 0.8576, 0.838], ["O", 0.0376, 0.4187, 0.9176], ["O", 0.9541, 0.3037, 0.6714], ["Y", 0.4028, 0.6933, 0.8195], ["O", 0.118, 0.1366, 0.9749], ["Y", 0.8945, 0.5031, 0.5587], ["O", 0.457, 0.4715, 0.4982], ["O", 0.2471, 0.5786, 0.5853], ["O", 0.4523, 0.1033, 0.7505], ["Y", 0.8973, 0.7365, 0.6404], ["O", 0.083, 0.4662, 0.724], ["Y", 0.7676, 0.1484, 0.8952], ["O", 0.5284, 0.1976, 0.5829], ["O", 0.2514, 0.3517, 0.6505], ["O", 0.7551, 0.9786, 0.9443], ["O", 0.7508, 0.6332, 0.5917], ["O", 0.6297, 0.1346, 0.9907], ["O", 0.4632, 0.2804, 0.959], ["Y", 0.1592, 0.0052, 0.6404], ["O", 0.5641, 0.0798, 0.9007], ["Y", 0.4248, 0.9882, 0.6868], ["Ta", 0.9361, 0.5622, 0.7257], ["Y", 0.4913, 0.4606, 0.9213], ["O", 0.9437, 0.154, 0.7517], ["O", 0.5864, 0.6363, 0.7821], ["O", 0.7408, 0.801, 0.6796], ["O", 0.69, 0.1509, 0.7432], ["O", 0.0131, 0.711, 0.7058], ["Y", 0.0705, 0.2232, 0.8962], ["O", 0.0527, 0.1408, 0.6048], ["O", 0.2985, 0.8323, 0.6412], ["Y", 0.4247, 0.9495, 0.5744], ["Y", 0.4014, 0.6461, 0.629], ["O", 0.9636, 0.7986, 0.9653], ["O", 0.0431, 0.857, 0.6235], ["O", 0.5069, 0.3057, 0.8773], ["O", 0.4657, 0.7798, 0.9542], ["Y", 0.6384, 0.7428, 0.5495], ["O", 0.3277, 0.0505, 0.9411], ["O", 0.9308, 0.8364, 0.8367], ["O", 0.726, 0.7749, 0.8892], ["O", 0.023, 0.3639, 0.5828], ["Y", 0.6817, 0.4617, 0.78], ["Y", 0.8946, 0.8668, 0.9069], ["Ta", 0.412, 0.1658, 0.8993], ["Y", 0.1075, 0.4836, 0.6378], ["O", 0.5012, 0.4402, 0.6182], ["O", 0.8581, 0.383, 0.472], ["O", 0.3306, 0.3239, 0.5681], ["O", 0.3157, 0.5033, 0.9512], ["O", 0.5168, 0.172, 0.6674], ["O", 0.2449, 0.2898, 0.7655], ["O", 0.6244, 0.6312, 0.4727], ["Y", 0.2454, 0.0803, 0.7801], ["O", 0.6807, 0.3498, 0.7055], ["O", 0.3658, 0.874, 0.4692], ["O", 0.7235, 0.8371, 0.7699], ["O", 0.2257, 0.6955, 0.501], ["O", 0.2703, 0.2796, 0.8958], ["O", 0.9477, 0.0559, 0.8864], ["Y", 0.7703, 0.029, 0.5156], ["O", 0.5119, 0.3513, 0.778], ["O", 0.1299, 0.1255, 0.4698], ["O", 0.532, 0.9404, 0.6329], ["O", 0.7527, 0.5859, 0.7252], ["Ta", 0.8351, 0.2368, 0.716], ["O", 0.8707, 0.3866, 0.7526], ["Y", 0.5709, 0.8819, 0.9056], ["O", 0.5042, 0.8527, 0.7317], ["Ta", 0.6382, 0.7406, 0.7233], ["O", 0.467, 0.0639, 0.5028], ["O", 0.0986, 0.1634, 0.8242], ["O", 0.0426, 0.5034, 0.5005], ["Ta", 0.8857, 0.4704, 0.8914], ["O", 0.4015, 0.5271, 0.8624], ["O", 0.1616, 0.4421, 0.832], ["Y", 0.6022, 0.9854, 0.7914], ["Y", 0.3454, 0.3461, 0.8294], ["O", 0.7484, 0.054, 0.8333], ["O", 0.281, 0.2857, 0.4918], ["O", 0.7902, 0.3712, 0.6009], ["Y", 0.7746, 0.711, 0.8249], ["O", 0.2493, 0.6021, 0.6747], ["O", 0.2302, 0.7135, 0.8589], ["O", 0.4519, 0.7508, 0.5677], ["O", 0.5988, 0.5977, 0.9799], ["Ta", 0.909, 0.2423, 0.6133], ["Y", 0.6855, 0.4966, 0.6515], ["Y", 0.0888, 0.734, 0.8126], ["O", 0.1274, 0.6272, 0.9807], ["Ta", 0.4062, 0.2952, 0.6298], ["O", 0.2217, 0.9659, 0.5626], ["Y", 0.2852, 0.4649, 0.7253], ["Y", 0.1614, 0.7671, 0.5735], ["O", 0.2698, 0.6599, 0.7645], ["Y", 0.4886, 0.2666, 0.5207], ["O", 0.1267, 0.9153, 0.7857], ["O", 0.6454, 0.9392, 0.5582], ["O", 0.7577, 0.5097, 0.8456], ["O", 0.2328, 0.9885, 0.7083], ["O", 0.7684, 0.8029, 0.496]]}, "definitions": "The barrier for holes is the channel's valence edge less the insulator's, and that for electrons is the insulator's conduction edge less the channel's. By our own rule, the glass's valence edge passes over one filled level for every 20 anions, which in oxides usually puts it 0.2 to 0.7 eV under the highest, and with nitrogen can put it further. Its conduction edge passes over up to as many empty levels that are spread over fewer than ten atoms.", "run_times": ["r²SCAN and HSE06 on the channel's crystal in our DFT code (8 atoms): 120 s on 16 vCPUs (Intel Xeon).", "melt, quench and vibrations of the glass with PET-MAD, 6 runs (97 atoms): 1,615 to 3,636 s each on 4 vCPUs (AMD EPYC).", "r²SCAN relaxation of the glass in our DFT code, 6 runs (97 atoms): 122 to 611 s each on 16 vCPUs (AMD EPYC, Intel Xeon).", "levels of the glass in our DFT code, once with HSE06 and twice with dielectric-dependent PBE0, 6 runs (97 atoms): 213 to 469 s each on 16 vCPUs (AMD EPYC, Intel Xeon).", "melt and quench of the insulator on the channel with PET-MAD, 10 runs (212 atoms): 648 to 1,425 s each on 16 vCPUs (AMD EPYC, Intel Xeon).", "r²SCAN relaxation of the stack in our DFT code, 10 runs (212 atoms): 119 to 615 s each on 16 vCPUs (AMD EPYC, Intel Xeon)."]}